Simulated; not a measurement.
{"formula": "Ca3SiO", "space_group": "Imma", "property": "surface energy and band edges", "of": {"face": "(0 1 1)", "terminations": ["Ca, with O at 1.16 Å beneath it as cut", "Si, with 2 Ca at 0.09 Å beneath it as cut"]}, "method": {"name": "r²SCAN on a slab", "program": "dft"}, "notes": ["The cut breaks 18.3 Ca–Si (3.09 to 3.45 Å) and 7.9 Ca–O (2.36 Å) bonds per nm², besides 2.6 Ca–Si (3.57 Å) contacts, for the two new faces together.", "The slab's two sides differ, so its energy and stress are their means, and any pair of numbers is in the order of the terminations.", "The slab is bare and stoichiometric. A learned potential (PET-OMat) chose its cut.", "The remaining notes are on the crystal's structure and ground state.", "A measured crystal that otherwise matches it is reported with a distortion to a lower symmetry, which the calculated one lacks."], "caution": "Some of these results are doubtful; see the notes after them.", "values": {"mean_surface_energy_J_per_m2": null, "ionisation_energy_eV": null, "electron_affinity_eV": null}, "structure": {"cell": {"a": 6.637, "b": 9.388, "c": 6.66}, "sites": [["Ca", "4e", 0, 0.25, 0.0368], ["Ca", "8g", 0.25, 0.5185, 0.25], ["Si", "4e", 0, 0.25, 0.5011], ["O", "4a", 0, 0, 0]], "relaxed_in": "r²SCAN", "starting_structure": "a calculated one from the Materials Project", "slab": {"atoms": 40, "thickness_A": 21.7, "surface_cell": {"a": 6.64, "b": 6.64, "gamma": 60.0}}}, "ground_state": {"method": "r²SCAN", "program": "dft", "energy_above_hull_meV_per_atom": 0, "magnetic_order": "none"}, "notes_on_the_results": {"notes": ["As cut, the slab has an electric field inside, from a polar cut or from charge that passes between its sides, and it wasn't relaxed. Another termination of this face needn't have one. Such a field tilts a slab's levels, and makes its energy depend on its thickness. So its figures are unreliable, and none is given as a value.", "The remaining notes are on the crystal's structure and ground state.", "In r²SCAN, a gap as narrow as this crystal's is often half the real one, or less."], "on_the_method": {"known_error": "None applies, since it gives no value."}}, "run_times": {"this_property": ["The learned potential PET-OMat, first guess at the structure, which DFT may not use (10 atoms): 9 s on 4 vCPUs (AMD EPYC).", "The learned potential PET-OMat, screening and relaxations of candidate slabs, 4 runs (at most 128 atoms): from 64 s (1 face) to 4.8 min (12 faces) on 16 vCPUs, summing to 8.8 min.", "r²SCAN relaxation in a fixed cell, 6 runs (cell with vacuum): from 3.0 min (60 atoms, 12 k-points, 5 steps) to 13 min (60 atoms, 8 k-points, 15 steps) on 16 vCPUs, summing to 43 min.", "r²SCAN single point, 23 runs: from 9 s (20 atoms, 105 k-points) to 8.6 min (80 atoms, 45 k-points, cell with vacuum) on 16 vCPUs, summing to 35 min.", "r²SCAN single point, 4 runs: from 13 s (10 atoms, 165 k-points) to 19 s (10 atoms, 175 k-points) on 4 vCPUs, summing to 60 s.", "r²SCAN single point (100 atoms, 45 k-points, cell with vacuum): 7.4 min on 32 vCPUs (AMD EPYC).", "r²SCAN single point with band energies, 3 runs (15 k-points, cell with vacuum): from 1.8 min (60 atoms, bands at 17 k-points) to 6.5 min (80 atoms, bands at 17 k-points) on 16 vCPUs, summing to 12 min.", "r²SCAN single point with band energies, 2 runs (10 atoms, bands at 1 k-point): 7 s (4×4×4 k-mesh) and 9 s (108 k-points) on 4 vCPUs (Intel Xeon).", "HSE06 single point, 2 runs: 25 s (10 atoms, 4×4×4 k-mesh) and 12 min (40 atoms, 6 k-points, cell with vacuum) on 16 vCPUs (AMD EPYC).", "HSE06 single point, unfinished, 2 runs (60 atoms, 6 k-points, cell with vacuum): 5.0 h each on 16 vCPUs.", "Together these used 194 vCPU-hours.", "These runs were for 7 cuts of its faces together."]}}